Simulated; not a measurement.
{"formula": "Ir2MnAl", "space_group": "Fm-3m", "property": "magnetocrystalline anisotropy and orbital moments", "method": {"name": "r²SCAN with spin–orbit coupling, in the projected form, by second variation, summed by tetrahedra", "program": "dft", "known_error": "On 20 ferromagnetic metals in our tests, given their measured structures and orders, it had the measured easy direction for 16 and the anisotropy constant within a factor of two for 10, but another order can reverse its sign. r²SCAN has no unique form for spins that can tilt. On 60 random magnets with small cells, in the DFT code but with smearing, older PAW data and coarser k-meshes, the spin–orbit part in its multicollinear form, which we trust less, differed from the projected form's by a median of 21%, and had the other sign for 6. In the projected form, second variation came within 10% of self-consistent runs for 56 of the 58 of those that had both."}, "notes": ["In the calculated order, spins are opposed in half of the Mn–Mn pairs at 4.27 Å and in all at 6.03 Å. The real crystal's pattern can be another.", "With so heavy an element, second variation can be a third off a self-consistent result.", "The anisotropy is for 0 K, and includes the dipolar energy. We haven't tested the orbital moments against measurements.", "The remaining notes are on the crystal's structure and ground state.", "r²SCAN can give a metal moments that are too large, or that the real one lacks, and can choose the wrong order."], "caution": "The crystal's structure or ground state is in some doubt; see the notes after the results.", "structure": {"cell": {"a": 6.032}, "sites": [["Ir", "8c", 0.25, 0.25, 0.25], ["Mn", "4a", 0, 0, 0], ["Al", "4b", 0.5, 0.5, 0.5]], "relaxed_in": "r²SCAN", "starting_structure": "a calculated one from the Materials Project"}, "values": {"anisotropy_constant_MJ_per_m3": 5.29, "anisotropy_energy_meV_per_magnetic_atom": 1.8, "easy_axis": "[1 1 −1]", "direction_is_clear_of_the_k_point_error": true, "orbital_moments_μB": {"spins along [1 1 −1]": {"Ir": -0.008, "Mn": 0.057}, "spins along [1 −1 0]": {"Ir": 0.006, "Mn": 0.059}}}, "ground_state": {"method": "r²SCAN", "program": "dft", "energy_above_hull_meV_per_atom": 18, "magnetic_order": "antiferromagnetic"}, "notes_on_the_results": {"notes": ["Spin–orbit coupling is added to the collinear state by second variation. In r²SCAN the spin moments within atomic spheres are Ir ±0.14, Mn ±3.78 μB.", "The easy axis is [1 1 −1]. Spins at right angles to it, along [1 −1 0], cost 1.81 meV per magnetic atom more, so K = 5.29 MJ/m³, to within about 0.25 from the k-points and how they are summed. The order has less symmetry than the crystal, and this is for the domain whose spins are reversed by the shortest step along [110] and kept by that along [011].", "In meV per magnetic atom, the energy along [1 −1 0] less that along [1 1 −1] is made of +1.91 from spin–orbit coupling in second variation with smearing, +0.00 from removing the smearing and −0.10 from the dipolar fields between the atoms (without a sample's shape). Half the change in each element's spin–orbit energy is Ir +1.73, Mn +0.06, Al +0.00. That splits what two elements cause together equally between them, and would add up to the first part if second order were exact.", "Orbital moments are means over a site's atoms, projected on orthogonalised (Löwdin) atomic orbitals, in second variation, and positive where parallel to the atom's spin.", "The dipolar part is summed over the spin density of the run without spin–orbit coupling. It leaves out each atom's field on itself, taking an atom to be all the points that lie nearest to it.", "In its projected form, r²SCAN sees the spin density only along the direction that is being tested, so a tilt of the spins away from that direction has no exchange field.", "The finest k-mesh has 3,136 points. The directions' energies are summed on it by tetrahedra, which have no smearing but converge more slowly with the k-mesh. The density, the spin and orbital moments and the elements' shares have a Gaussian smearing of 0.1 eV. The PAW data and the cutoff, of 627 eV, are the defaults of the DFT code.", "The remaining notes are on the crystal's structure and ground state.", "In its magnetic order, a distortion shifts atoms by up to 0.01 Å, which is averaged out in the structure that is given."]}, "run_times": {"this_property": ["r²SCAN single point (8 atoms, 392 k-points, spin-polarised): 15 s on 4 vCPUs (Intel Xeon).", "NumPy and SciPy, dipolar sum over the spin density: 4 s on 4 vCPUs (Intel Xeon).", "r²SCAN single point with force-theorem magnetic anisotropy, continued from the converged state, 2 runs (8 atoms, 392 k-points, spin-polarised): 59 s and 2.3 min (3,136-point k-mesh for the non-self-consistent bands) on 4 vCPUs (Intel Xeon).", "Together these used 14 vCPU-minutes."]}}